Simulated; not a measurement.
{"formula": "RbCuCl4", "space_group": "C2/c", "property": "spin–orbit splittings at the band edges", "method": {"name": "r²SCAN with spin–orbit coupling", "program": "dft", "known_error": "In our tests on 11 semiconductors with no atom heavier than tellurium, r²SCAN's split-off energies were typically 5% under the measured ones (in Carrier and Wei, arXiv:cond-mat/0403409), while its gaps are usually too narrow, and its spin splittings have had only one test against measurement (Sakano et al., arXiv:1205.3005)."}, "notes": ["The bands, and so the gap, were made self-consistent with spin–orbit coupling, with no atom moved.", "The crystal has an inversion, which with time reversal keeps every level twofold, so no band's spins are split.", "Coordinates of k are in the reciprocal axes of the conventional cell."], "caution": "The crystal's structure or ground state is in some doubt; see the notes after the results.", "structure": {"cell": {"a": 13.415, "b": 5.994, "c": 7.861, "beta": 104.06}, "sites": [["Rb", "4e", 0, 0.1516, 0.25], ["Cu", "4c", 0.25, 0.25, 0], ["Cl", "8f", 0.0916, 0.3583, 0.9253], ["Cl", "8f", 0.2026, 0.0444, 0.623]], "relaxed_in": "r²SCAN+rVV10", "starting_structure": "a calculated one, made by putting other elements into a structure from the Materials Project or the Crystallography Open Database and relaxing it with the learned potential PET-OMat"}, "values": {"r²SCAN_gap_without_the_coupling_eV": 0.88, "r²SCAN_gap_with_the_coupling_eV": 0.88, "valence_top_at": "zone-boundary point k = (0.5, 0.5, −0.5)", "conduction_bottom_at": "near k = (0.01, 0.46, −0.01)", "valence_spin_splitting_meV": 0, "valence_spin_splitting_coefficient_α_eV_Å": 0, "conduction_spin_splitting_meV": 0, "conduction_spin_splitting_coefficient_α_eV_Å": 0}, "ground_state": {"method": "r²SCAN+rVV10", "program": "dft", "energy_above_hull_meV_per_atom": 28, "magnetic_order": "none"}, "notes_on_the_results": {"notes": ["Without the coupling, neither edge is a threefold level that lies clear of the other bands, so no split-off energy is given.", "The remaining notes are on the crystal's structure and ground state.", "The crystal's relaxation moved far from the starting structure.", "At its size, the gap in r²SCAN+rVV10 is typically 20 to 40% too narrow, by our tests, and can be under half the real one."]}, "run_times": {"this_property": ["r²SCAN single point (12 atoms, 36 k-points): 12 s on 4 vCPUs (Intel Xeon).", "r²SCAN single point (12 atoms, 162 k-points): 11 s on 16 vCPUs (Intel Xeon).", "r²SCAN single point with band energies, 3 runs (12 atoms, 100 k-points): from 4 s (bands at 30 k-points) to 11 s (bands at 61 k-points) on 16 vCPUs, summing to 25 s.", "r²SCAN+SOC single point with band energies (12 atoms, 50 k-points, with a search for the band edges over many further k-points): 20 s on 16 vCPUs (Intel Xeon).", "Together these used 16 vCPU-minutes."]}}